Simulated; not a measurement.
{"formula": "LaFeGa2", "space_group": "Cmmm", "property": "electric field gradients and quadrupole couplings", "method": {"name": "r²SCAN", "program": "dft", "known_error": "In our tests on 74 crystals, none a known magnet or with a U, 83 quadrupole couplings lay typically 10% from the measured ones, but small ones can be far off, and in four salts with nearly degenerate d orbitals Fe's Mössbauer splittings were mostly 1.6 to 3 times too large."}, "notes": ["The gradients are for atoms at rest. Vzz is the tensor's principal value of largest size. A coupling is the size of eQVzz/h, for the isotope's tabulated quadrupole moment Q (Stone, IAEA, INDC(NDS)-0833, 2021). A site's number counts its element's sites in the structure's order.", "The gradients are those of the magnetic state, whose order, uneven filling of the orbitals or slight distortion can give a site a gradient or an asymmetry that the structure's symmetry forbids. Where it makes a site's atoms differ, the largest is given. An NQR line leaves out the hyperfine field of that order, which would split it.", "The remaining notes are on the crystal's structure and ground state.", "r²SCAN puts the magnetic metals Cr, Fe and Co too low in energy beside many of their compounds, so one that has been made can seem unstable, most of all where that element is among its competing phases.", "r²SCAN can give a metal moments that are too large, or that the real one lacks, and can choose the wrong order."], "caution": "Some of these results are doubtful; see the notes after them.", "structure": {"cell": {"a": 4.317, "b": 17.67, "c": 4.403}, "sites": [["La", "4i", 0, 0.3558, 0], ["Fe", "4j", 0, 0.0694, 0.5], ["Ga", "2a", 0, 0, 0], ["Ga", "2c", 0.5, 0, 0.5], ["Ga", "4j", 0, 0.2103, 0.5]], "relaxed_in": "r²SCAN", "starting_structure": "a calculated one from the Open Quantum Materials Database"}, "values": {"sites": {"La": {"Vzz_1e21_V_per_m2": 6.51, "asymmetry": 0.3, "isotope": "139La", "quadrupole_coupling_size_MHz": 32.4, "highest_NQR_line_MHz": 6.89}, "Fe": {"Vzz_1e21_V_per_m2": -6.46, "asymmetry": 0.11}, "Ga1": {"Vzz_1e21_V_per_m2": 13.2, "asymmetry": 0.17, "Vzz_axis": "along a", "isotope": "69Ga", "quadrupole_coupling_size_MHz": 54.7, "highest_NQR_line_MHz": 27.5}, "Ga2": {"Vzz_1e21_V_per_m2": 13.5, "asymmetry": 0.28, "Vzz_axis": "along c", "isotope": "69Ga", "quadrupole_coupling_size_MHz": 55.9, "highest_NQR_line_MHz": 28.3}, "Ga3": {"Vzz_1e21_V_per_m2": -3.61, "asymmetry": 0.18, "Vzz_axis": "along b (towards a neighbouring Fe)", "isotope": "69Ga", "quadrupole_coupling_size_MHz": 14.9, "highest_NQR_line_MHz": 7.49}}}, "ground_state": {"method": "r²SCAN", "program": "dft", "energy_above_hull_meV_per_atom": 163, "magnetic_order": "antiferromagnetic"}, "notes_on_the_results": {"notes": ["By Löwdin's projections, Ga1's p orbital along the axis of Vzz holds 0.62 electrons, and the two across it 0.92 each on average; Ga2's p orbital along the axis of Vzz holds 0.63 electrons, and the two across it 0.93 each on average; Ga3's p orbital along the axis of Vzz holds 0.86 electrons, and the two across it 0.79 each on average. These counts move charge from anions to cations, so they compare only between sites with like neighbours, and to about 0.03 electron. In our tests such counts followed large changes of a gradient, but not always those of about 10%.", "At La and Fe, a coarser mesh of k-points may change the gradient by up to a quarter, or by 0.04 × 10²¹ V/m² where it is small."]}, "run_times": {"this_property": ["r²SCAN single point with electric field gradients, 2 runs (16 atoms, spin-polarised): 1.7 min (300 k-points) and 3.4 min (576 k-points) on 16 vCPUs (Intel Xeon).", "r²SCAN single point (16 atoms, 288 k-points, spin-polarised): 2.9 min on 16 vCPUs (Intel Xeon).", "Together these used 2.1 vCPU-hours."]}}